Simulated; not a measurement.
{"material": "NiGe on AlP(110)", "family": "semiconductors under one contact", "design": {"semiconductor": "AlP", "face": "(110)", "contact": "NiGe"}, "name": "NiGe on AlP(110)", "semiconductor": "AlP", "semiconductor_face": "(110)", "contact": "NiGe", "contact_structure": "MnP type", "contact_space_group": "Pnma", "spin": "none, so any magnetic order is left out", "terminating_element": null, "segregated_element": null, "method": "Periodic cells of alternating semiconductor and contact, each with two interfaces and its own orientation of the contact, which takes the strain. The learned potential PET-MAD chose each cell's endings and arrangement. Our DFT code then relaxed all but the semiconductor's middle in r²SCAN (PAW, 480 eV). A barrier joins r²SCAN's Fermi level to the bulk's HSE06 band edges through the electrostatic potential in that middle, with spin–orbit coupling in the valence edge. It and the interface energy are means of the cell's two interfaces. The interface energy is against the bulk semiconductor and the strained contact, whose strain energy is the learned potential's, at the chemical potentials given, which are in the middle of any range that is left free, and against the pure element for any added atoms. That with no reservoir has each cell at the potentials that favour it least, of those that the two crystals allow. A relaxation has settled once its forces are under 0.12 eV/Å and the next step promises under 0.03 eV, or once they are under 0.35 eV/Å and two steps have gained under 0.03 eV.", "check_against_measurements": {"summary": "The calculated electron barriers were compared with 84 published values, for cleanly laid metals and a few silicides on 16 semiconductors, and their difference between two semiconductors under one contact was 0.42 eV off (root mean square), or 0.38 eV without two partly finished cases. Diamond, SiC, GaN and ZnO were then set aside, as their barriers had been 0.6 to 1.2 eV off in separate checks of changing the contact, and on the other eleven it was 0.30 eV off, against 0.58 eV for predicting none, with barriers that were 0.16 eV too low on average, and nearly 0.4 eV on ZnS, ZnTe and CdTe. The difference between two contacts on one III–V crystal was worse than predicting none, and so was that between two nitrides or other such compounds on Si or Ge. On Ge, counting a later comparison, six of the seven contacts that were calculated under 0.35 eV measure 0.49 to 0.60. The ordered alloys, InAs, GaSb, AlSb, AlP, BP, BAs, BeTe, CdSe, the polar faces of CdS, compound contacts on any of these but Si and Ge, hole barriers, interface energies and the effect of changing the face are unchecked.", "properties": {"electron barrier": {"bar": "missed, with an error in a change of 0.42 eV, against a bar of 0.40 and 1.50 for predicting no change, once two partly finished cases are counted", "least_change_taken_as_resolved": "0.45 eV"}}, "failed": {"a barrier's change between two contacts on one III–V crystal": "an error in a change of 0.22 eV, against a bar of 0.40 and 0.17 for predicting no change", "a barrier's change between two nitrides or other such compounds on Si or Ge": "an error in a change of 0.36 eV, against a bar of 0.40 and 0.26 for predicting no change"}}, "notes": ["every interface is clean and at 0 K; the search lets the outer 3 to 4 Å of each crystal mix, which for a reactive metal can take up most or all of the contact, as that may be only 11 Å thick", "the search is short and can miss the lowest arrangement, and the barriers have no image lowering or band bending", "the k-mesh is shifted to leave out the zone's centre, so states at a band's very edge aren't sampled; a negative barrier means that the Fermi level lies in the band, and its size is rough", "VASP supplied the band edges' small steps from the k-mesh to the true extrema, and the spin–orbit shift"], "electron_barrier_eV": 0.83, "hole_barrier_eV": 1.43, "hse06_band_gap_eV": 2.26, "interface_energy_J_per_m2": 1.25, "interface_energy_with_no_reservoir_J_per_m2": 1.41, "values_are": "means over the cells", "cells_without_a_result": 0, "barrier_standard_error_eV": 0.07, "barrier_standard_error_is": "from the 0.14 eV by which such a contact's cells usually scatter", "chemical_potentials_against_the_elements_eV": {"Al": -0.75, "P": -0.75, "Ni": -0.26, "Ge": -0.26}, "cells": [{"contact_face": "(111)", "contact_strains_percent": [6.3, -2.9], "area_angstrom2": 42.3, "formula": "Al28Ge20Ni25P28", "electron_barrier_eV": 0.85, "hole_barrier_eV": 1.4, "interface_energy_J_per_m2": 1.06, "rough_electron_barriers_at_the_semiconductors_upper_and_lower_faces_from_the_field_in_its_middle_eV": [1.06, 0.65], "k_mesh": [4, 4, 1], "largest_force_eV_per_angstrom": 0.058, "relaxation_settled": true, "thickest_mixed_layer_angstrom": 0.5, "contact_atoms": 45, "contact_atoms_over_3.6_angstrom_from_the_semiconductors": 28, "structure_from_the_learned_potential": {"lattice_angstrom": [[3.869, 5.472, 0.0], [-3.869, 5.472, 0.0], [1.713, 1.091, 40.699]], "species": ["Ni", "Ni", "Ge", "Ni", "Ge", "Ge", "Ni", "Ge", "Ni", "Ni", "Ni", "Al", "Al", "P", "P", "Ni", "P", "Al", "P", "Al", "Al", "Al", "P", "P", "Al", "P", "Al", "P", "Al", "P", "Al", "P", "Al", "P", "Al", "P", "Al", "P", "Al", "P", "Al", "P", "Al", "P", "Al", "P", "Al", "P", "Al", "P", "Al", "P", "P", "P", "Al", "Al", "Al", "P", "Al", "P", "Al", "P", "P", "Al", "P", "Al", "Al", "P", "Ni", "Ni", "Ni", "Ge", "Ni", "Ge", "Ni", "Ge", "Ge", "Ni", "Ni", "Ge", "Ni", "Ge", "Ge", "Ni", "Ge", "Ni", "Ni", "Ge", "Ni", "Ge", "Ge", "Ni", "Ge", "Ni", "Ni", "Ge", "Ni", "Ge", "Ge", "Ni", "Ge"], "cartesian_positions_angstrom": [[2.347, 6.544, -15.641], [-0.172, 3.416, -15.361], [-1.756, 5.343, -14.674], [-1.668, 7.739, -14.413], [0.688, 7.729, -14.347], [1.456, 4.669, -14.275], [-0.129, 10.154, -13.998], [-0.079, 1.68, -13.708], [-0.214, 5.872, -12.985], [-1.762, 3.73, -12.998], [1.984, 4.993, -12.004], [-1.792, 7.965, -11.953], [1.054, 7.404, -11.74], [0.154, 9.632, -11.721], [-0.042, 4.144, -11.559], [-0.46, 1.965, -11.427], [-1.952, 6.901, -9.765], [0.083, 10.887, -9.711], [1.996, 6.807, -9.631], [-0.036, 5.458, -9.62], [-1.943, 8.215, -7.78], [1.949, 8.217, -7.706], [0.01, 9.559, -7.756], [0.0, 4.108, -7.696], [-3.861, 5.468, -5.807], [-1.934, 6.851, -5.831], [-0.002, 5.484, -5.778], [1.941, 6.83, -5.799], [1.935, 2.736, -3.869], [0.0, 9.576, -3.869], [1.935, 8.208, -3.869], [0.0, 4.104, -3.869], [-3.869, 5.472, -1.935], [-1.935, 6.84, -1.935], [0.0, 5.472, -1.935], [1.935, 6.84, -1.935], [1.935, 2.736, 0.0], [0.0, 9.576, 0.0], [-1.935, 2.736, 0.0], [0.0, 4.104, 0.0], [-3.869, 5.472, 1.935], [-1.935, 6.84, 1.935], [0.0, 5.472, 1.935], [1.935, 6.84, 1.935], [-1.935, 8.208, 3.869], [0.0, 9.576, 3.869], [-1.935, 2.736, 3.869], [0.0, 4.104, 3.869], [-3.871, 5.467, 5.812], [-1.938, 6.844, 5.828], [-0.005, 5.473, 5.799], [1.932, 6.831, 5.782], [-0.007, 4.097, 7.725], [-0.005, 9.571, 7.754], [1.929, 8.207, 7.695], [-1.942, 8.198, 7.786], [-0.009, 5.471, 9.65], [1.927, 6.821, 9.598], [-0.01, 10.937, 9.697], [-1.945, 6.839, 9.761], [1.912, 8.226, 11.478], [-0.016, 4.076, 11.568], [-0.01, 9.55, 11.629], [-1.942, 8.199, 11.741], [1.982, 6.784, 13.287], [-0.042, 5.442, 13.483], [0.055, 10.808, 13.639], [-1.997, 6.897, 13.773], [0.616, 3.367, 14.779], [-1.811, 2.799, 14.882], [1.866, 5.669, 15.165], [0.202, 7.704, 15.928], [0.409, 10.102, 16.012], [-1.068, 4.628, 16.031], [-1.932, 6.93, 16.145], [-0.374, 1.5, 16.248], [1.992, 3.916, 16.61], [0.399, 5.844, 17.372], [1.87, 8.142, 17.613], [0.274, 10.009, 18.383], [0.327, 1.551, 18.543], [-1.251, 6.955, 18.67], [-0.473, 3.997, 18.809], [1.843, 3.906, 18.966], [1.918, 6.363, 19.144], [0.334, 8.22, 19.902], [-2.123, 5.131, 20.18], [0.186, 1.517, 20.931], [0.241, 3.974, 21.138], [2.562, 3.895, 21.266], [-0.562, 6.413, 21.389], [1.758, 6.35, 21.496], [-2.054, 3.335, 21.706], [0.244, 10.667, 22.475], [-2.198, 7.548, 22.75], [0.096, 3.939, 23.503], [0.158, 6.394, 23.693], [2.476, 6.364, 23.803], [-0.663, 8.85, 23.97], [1.663, 8.78, 24.067], [-2.141, 5.761, 24.303]]}, "structure_relaxed_in_r2scan": {"lattice_angstrom": [[3.869, 5.472, 0.0], [-3.869, 5.472, 0.0], [1.698, 1.245, 40.77]], "species": ["Ni", "Ni", "Ge", "Ni", "Ge", "Ge", "Ni", "Ge", "Ni", "Ni", "Ni", "Al", "Al", "P", "P", "Ni", "P", "Al", "P", "Al", "Al", "Al", "P", "P", "Al", "P", "Al", "P", "Al", "P", "Al", "P", "Al", "P", "Al", "P", "Al", "P", "Al", "P", "Al", "P", "Al", "P", "Al", "P", "Al", "P", "Al", "P", "Al", "P", "P", "P", "Al", "Al", "Al", "P", "Al", "P", "Al", "P", "P", "Al", "P", "Al", "Al", "P", "Ni", "Ni", "Ni", "Ge", "Ni", "Ge", "Ni", "Ge", "Ge", "Ni", "Ni", "Ge", "Ni", "Ge", "Ge", "Ni", "Ge", "Ni", "Ni", "Ge", "Ni", "Ge", "Ge", "Ni", "Ge", "Ni", "Ni", "Ge", "Ni", "Ge", "Ge", "Ni", "Ge"], "cartesian_positions_angstrom": [[2.346, 6.488, -15.68], [-0.156, 3.354, -15.398], [-1.75, 5.316, -14.701], [-1.671, 7.707, -14.408], [0.699, 7.717, -14.382], [1.455, 4.654, -14.292], [-0.113, 10.098, -14.046], [-0.098, 1.646, -13.711], [-0.191, 5.882, -13.027], [-1.713, 3.692, -13.029], [2.043, 5.011, -12.041], [-1.77, 7.987, -11.942], [1.073, 7.408, -11.76], [0.189, 9.637, -11.734], [-0.007, 4.194, -11.547], [-0.446, 1.972, -11.408], [-1.992, 6.916, -9.747], [0.035, 10.892, -9.726], [1.952, 6.814, -9.611], [-0.076, 5.474, -9.6], [-1.966, 8.234, -7.775], [1.928, 8.231, -7.703], [-0.01, 9.575, -7.76], [-0.025, 4.124, -7.684], [-3.87, 5.472, -5.81], [-1.946, 6.86, -5.828], [-0.015, 5.493, -5.772], [1.93, 6.838, -5.797], [1.935, 2.736, -3.869], [0.0, 9.576, -3.869], [1.935, 8.208, -3.869], [0.0, 4.104, -3.869], [-3.869, 5.472, -1.935], [-1.935, 6.84, -1.935], [0.0, 5.472, -1.935], [1.935, 6.84, -1.935], [1.935, 2.736, 0.0], [0.0, 9.576, 0.0], [-1.935, 2.736, 0.0], [0.0, 4.104, 0.0], [-3.869, 5.472, 1.935], [-1.935, 6.84, 1.935], [0.0, 5.472, 1.935], [1.935, 6.84, 1.935], [-1.935, 8.208, 3.869], [0.0, 9.576, 3.869], [-1.935, 2.736, 3.869], [0.0, 4.104, 3.869], [-3.867, 5.462, 5.816], [-1.935, 6.84, 5.82], [-0.002, 5.468, 5.8], [1.935, 6.827, 5.779], [-0.0, 4.086, 7.712], [0.002, 9.565, 7.752], [1.934, 8.198, 7.7], [-1.933, 8.189, 7.785], [-0.001, 5.459, 9.634], [1.938, 6.804, 9.595], [0.005, 10.922, 9.703], [-1.932, 6.827, 9.75], [1.932, 8.202, 11.481], [0.001, 4.052, 11.52], [0.011, 9.53, 11.624], [-1.923, 8.187, 11.729], [2.018, 6.71, 13.268], [-0.01, 5.39, 13.455], [0.102, 10.759, 13.658], [-1.959, 6.858, 13.747], [0.589, 3.392, 14.894], [-1.834, 2.775, 14.845], [1.859, 5.666, 15.185], [0.202, 7.672, 15.9], [0.41, 10.068, 16.02], [-1.108, 4.616, 15.993], [-1.945, 6.91, 16.15], [-0.393, 1.511, 16.231], [2.023, 3.898, 16.626], [0.381, 5.815, 17.363], [1.846, 8.119, 17.621], [0.259, 10.02, 18.386], [0.331, 1.567, 18.577], [-1.246, 6.944, 18.664], [-0.49, 3.994, 18.798], [1.831, 3.881, 18.982], [1.908, 6.342, 19.125], [0.322, 8.234, 19.918], [-2.128, 5.145, 20.184], [0.183, 1.551, 20.958], [0.229, 3.996, 21.155], [2.564, 3.912, 21.288], [-0.564, 6.429, 21.396], [1.761, 6.349, 21.498], [-2.056, 3.355, 21.72], [0.226, 10.714, 22.511], [-2.183, 7.588, 22.77], [0.095, 4.009, 23.526], [0.144, 6.468, 23.714], [2.46, 6.432, 23.83], [-0.674, 8.908, 24.018], [1.659, 8.846, 24.096], [-2.146, 5.826, 24.334]]}}, {"contact_face": "(101)", "contact_strains_percent": [5.8, -1.6], "area_angstrom2": 84.7, "formula": "Al52Ge46Ni49P52", "electron_barrier_eV": 0.8, "hole_barrier_eV": 1.46, "interface_energy_J_per_m2": 1.23, "k_mesh": [4, 2, 1], "largest_force_eV_per_angstrom": 0.055, "relaxation_settled": true, "thickest_mixed_layer_angstrom": 0.2, "contact_atoms": 95, "contact_atoms_over_3.6_angstrom_from_the_semiconductors": 68, "structure_from_the_learned_potential": {"lattice_angstrom": [[7.738, 0.0, 0.0], [0.0, 10.944, 0.0], [3.789, 5.32, 40.532]], "species": ["Ni", "Ni", "Ni", "Ge", "Ni", "Ge", "Ni", "Ni", "Ge", "Ge", "Ge", "Ge", "Ge", "Ge", "Ge", "Ni", "Ni", "Ni", "Ni", "Ge", "Ni", "Ni", "Ge", "P", "P", "Al", "Al", "Al", "P", "P", "Al", "P", "Al", "P", "P", "Al", "P", "Al", "Al", "Al", "Al", "Al", "Al", "P", "P", "P", "P", "Al", "P", "Al", "P", "Al", "P", "Al", "P", "Al", "P", "Al", "P", "Al", "P", "Al", "P", "Al", "P", "Al", "P", "Al", "P", "Al", "P", "Al", "P", "Al", "P", "Al", "P", "Al", "P", "Al", "P", "Al", "P", "Al", "P", "Al", "P", "Al", "P", "Al", "P", "Al", "P", "Al", "P", "Al", "P", "Al", "P", "Al", "P", "Al", "P", "P", "P", "P", "P", "Al", "Al", "Al", "Al", "Al", "Al", "Al", "P", "Al", "P", "P", "P", "P", "P", "Al", "Al", "Al", "Al", "P", "Ni", "P", "Ge", "Ni", "Ni", "Ni", "Ge", "Ni", "Ni", "Ni", "Ge", "Ge", "Ge", "Ge", "Ge", "Ge", "Ge", "Ni", "Ni", "Ge", "Ni", "Ge", "Ni", "Ni", "Ni", "Ni", "Ni", "Ni", "Ge", "Ge", "Ge", "Ni", "Ni", "Ni", "Ge", "Ge", "Ge", "Ge", "Ge", "Ge", "Ni", "Ni", "Ni", "Ge", "Ge", "Ge", "Ni", "Ni", "Ni", "Ni", "Ni", "Ni", "Ge", "Ge", "Ge", "Ni", "Ni", "Ni", "Ge", "Ge", "Ge", "Ge", "Ge", "Ge", "Ni", "Ni", "Ni", "Ge", "Ge", "Ge", "Ni", "Ni", "Ni"], "cartesian_positions_angstrom": [[1.458, 6.411, -15.734], [1.558, 2.619, -15.679], [1.587, 10.175, -15.698], [6.939, 10.052, -15.661], [5.347, 4.57, -15.682], [6.889, 6.459, -15.621], [5.35, 8.253, -15.677], [5.337, 0.917, -15.633], [6.921, 2.777, -15.501], [3.764, 6.526, -15.028], [3.896, 10.002, -14.953], [3.934, 2.711, -14.811], [1.683, 8.236, -14.215], [1.779, 4.525, -14.214], [1.863, 0.963, -13.859], [7.092, 4.9, -13.802], [0.316, 10.135, -13.6], [4.09, 4.75, -13.573], [0.369, 2.696, -13.396], [6.469, 0.896, -13.441], [4.002, 8.239, -13.358], [4.153, 0.747, -13.286], [5.635, 6.51, -13.147], [3.981, 9.961, -11.79], [7.53, 4.087, -11.734], [2.074, 8.469, -11.624], [5.662, 2.598, -11.591], [1.868, 2.651, -11.534], [0.029, 9.628, -11.512], [3.769, 4.009, -11.552], [5.782, 8.416, -11.457], [1.982, 6.884, -9.81], [0.032, 5.509, -9.803], [5.796, 6.84, -9.685], [1.93, 1.333, -9.605], [3.869, 5.453, -9.692], [5.816, 1.364, -9.588], [3.894, 10.956, -9.62], [7.732, 10.96, -9.592], [1.929, 8.177, -7.779], [5.808, 8.173, -7.713], [1.939, 2.763, -7.72], [5.82, 2.786, -7.717], [0.022, 4.162, -7.812], [3.87, 9.537, -7.74], [3.871, 4.13, -7.726], [-0.004, 9.541, -7.711], [0.003, -0.003, -5.795], [5.808, 6.822, -5.786], [0.011, 5.469, -5.816], [5.812, 1.376, -5.809], [3.872, -0.0, -5.809], [1.936, 6.843, -5.819], [3.865, 5.477, -5.788], [1.934, 1.371, -5.806], [1.935, 2.736, -3.869], [0.0, 9.576, -3.869], [1.935, 8.208, -3.869], [0.0, 4.104, -3.869], [5.804, 2.736, -3.869], [3.869, 9.576, -3.869], [5.804, 8.208, -3.869], [3.869, 4.104, -3.869], [3.869, 5.472, -1.935], [1.935, 1.368, -1.935], [3.869, 10.944, -1.935], [1.935, 6.84, -1.935], [0.0, 5.472, -1.935], [5.804, 1.368, -1.935], [0.0, 10.944, -1.935], [5.804, 6.84, -1.935], [5.804, 8.208, 0.0], [3.869, 4.104, 0.0], [5.804, 2.736, 0.0], [3.869, 9.576, 0.0], [1.935, 8.208, 0.0], [0.0, 4.104, 0.0], [1.935, 2.736, 0.0], [0.0, 9.576, 0.0], [0.0, 0.0, 1.935], [5.804, 6.84, 1.935], [0.0, 5.472, 1.935], [5.804, 1.368, 1.935], [3.869, 0.0, 1.935], [1.935, 6.84, 1.935], [3.869, 5.472, 1.935], [1.935, 1.368, 1.935], [1.935, 2.736, 3.869], [0.0, 9.576, 3.869], [1.935, 8.208, 3.869], [0.0, 4.104, 3.869], [5.804, 2.736, 3.869], [3.869, 9.576, 3.869], [5.804, 8.208, 3.869], [3.869, 4.104, 3.869], [3.862, 5.47, 5.809], [1.932, 1.368, 5.814], [3.866, -0.003, 5.788], [1.927, 6.837, 5.807], [-0.002, 5.469, 5.791], [5.795, 1.369, 5.812], [-0.008, -0.002, 5.813], [5.803, 6.824, 5.798], [3.869, 9.526, 7.684], [7.72, 4.105, 7.725], [7.721, 9.568, 7.762], [3.867, 4.131, 7.785], [1.928, 2.77, 7.718], [5.804, 8.176, 7.732], [5.793, 2.738, 7.743], [1.913, 8.195, 7.742], [3.906, 10.936, 9.557], [7.704, 10.956, 9.682], [7.708, 5.427, 9.689], [1.965, 1.305, 9.61], [3.847, 5.517, 9.721], [5.775, 1.395, 9.688], [1.869, 6.826, 9.689], [5.814, 6.862, 9.715], [3.821, 9.553, 11.447], [0.05, 3.956, 11.528], [1.852, 8.248, 11.573], [1.993, 2.644, 11.566], [5.853, 8.333, 11.61], [5.775, 2.748, 11.657], [3.876, 4.286, 11.755], [1.971, 11.072, 11.692], [-0.002, 9.87, 11.842], [6.056, 6.321, 13.237], [0.006, 8.086, 13.312], [-0.001, 0.644, 13.316], [3.799, 2.745, 13.381], [5.384, 0.851, 13.446], [3.802, 5.807, 13.446], [7.678, 4.655, 13.566], [3.759, 10.074, 13.536], [2.306, 0.903, 13.932], [2.494, 7.949, 14.048], [2.17, 4.384, 14.215], [0.108, 2.604, 14.818], [0.191, 9.832, 14.932], [0.286, 6.42, 15.028], [4.931, 2.634, 15.555], [6.507, 0.746, 15.627], [6.459, 8.115, 15.66], [4.873, 9.896, 15.6], [6.477, 4.46, 15.698], [4.895, 6.275, 15.626], [2.493, 9.909, 15.643], [2.571, 2.553, 15.67], [2.588, 6.27, 15.743], [4.398, 0.806, 17.152], [4.389, 4.444, 17.165], [4.402, 8.07, 17.184], [2.055, 0.776, 17.193], [2.036, 4.393, 17.222], [2.065, 8.117, 17.232], [0.452, 2.578, 17.185], [0.492, 6.278, 17.316], [0.473, 9.918, 17.25], [6.734, 0.783, 17.941], [6.76, 4.435, 17.964], [6.743, 8.094, 17.958], [4.553, 2.613, 18.729], [4.557, 6.254, 18.75], [4.566, 9.922, 18.732], [3.093, 0.79, 19.442], [3.099, 4.429, 19.455], [3.121, 8.101, 19.471], [1.507, 2.609, 19.449], [1.536, 6.272, 19.505], [1.522, 9.907, 19.48], [6.905, 2.605, 19.507], [6.916, 6.272, 19.528], [6.916, 9.913, 19.52], [0.976, 0.787, 20.991], [0.985, 4.442, 21.002], [0.991, 8.091, 21.017], [6.354, 0.79, 21.031], [6.373, 4.434, 21.031], [6.392, 8.09, 21.074], [4.773, 2.624, 21.062], [4.801, 6.27, 21.07], [4.796, 9.892, 21.074], [3.333, 0.764, 21.771], [3.331, 4.453, 21.798], [3.333, 8.094, 21.808], [1.141, 2.614, 22.551], [1.172, 6.263, 22.582], [1.145, 9.911, 22.569], [7.402, 0.802, 23.214], [7.427, 4.44, 23.257], [7.457, 8.068, 23.341], [5.825, 2.65, 23.305], [5.866, 6.267, 23.264], [5.849, 9.854, 23.323], [3.483, 2.581, 23.336], [3.513, 6.289, 23.376], [3.502, 9.918, 23.394]]}, "structure_relaxed_in_r2scan": {"lattice_angstrom": [[7.738, 0.0, 0.0], [0.0, 10.944, 0.0], [3.618, 5.323, 40.555]], "species": ["Ni", "Ni", "Ni", "Ge", "Ni", "Ge", "Ni", "Ni", "Ge", "Ge", "Ge", "Ge", "Ge", "Ge", "Ge", "Ni", "Ni", "Ni", "Ni", "Ge", "Ni", "Ni", "Ge", "P", "P", "Al", "Al", "Al", "P", "P", "Al", "P", "Al", "P", "P", "Al", "P", "Al", "Al", "Al", "Al", "Al", "Al", "P", "P", "P", "P", "Al", "P", "Al", "P", "Al", "P", "Al", "P", "Al", "P", "Al", "P", "Al", "P", "Al", "P", "Al", "P", "Al", "P", "Al", "P", "Al", "P", "Al", "P", "Al", "P", "Al", "P", "Al", "P", "Al", "P", "Al", "P", "Al", "P", "Al", "P", "Al", "P", "Al", "P", "Al", "P", "Al", "P", "Al", "P", "Al", "P", "Al", "P", "Al", "P", "P", "P", "P", "P", "Al", "Al", "Al", "Al", "Al", "Al", "Al", "P", "Al", "P", "P", "P", "P", "P", "Al", "Al", "Al", "Al", "P", "Ni", "P", "Ge", "Ni", "Ni", "Ni", "Ge", "Ni", "Ni", "Ni", "Ge", "Ge", "Ge", "Ge", "Ge", "Ge", "Ge", "Ni", "Ni", "Ge", "Ni", "Ge", "Ni", "Ni", "Ni", "Ni", "Ni", "Ni", "Ge", "Ge", "Ge", "Ni", "Ni", "Ni", "Ge", "Ge", "Ge", "Ge", "Ge", "Ge", "Ni", "Ni", "Ni", "Ge", "Ge", "Ge", "Ni", "Ni", "Ni", "Ni", "Ni", "Ni", "Ge", "Ge", "Ge", "Ni", "Ni", "Ni", "Ge", "Ge", "Ge", "Ge", "Ge", "Ge", "Ni", "Ni", "Ni", "Ge", "Ge", "Ge", "Ni", "Ni", "Ni"], "cartesian_positions_angstrom": [[1.487, 6.44, -15.756], [1.586, 2.703, -15.737], [1.605, 10.163, -15.686], [6.951, 10.058, -15.646], [5.386, 4.604, -15.691], [6.922, 6.484, -15.599], [5.374, 8.257, -15.719], [5.361, 0.924, -15.694], [6.944, 2.79, -15.526], [3.771, 6.544, -15.021], [3.929, 10.016, -14.933], [3.967, 2.744, -14.818], [1.686, 8.238, -14.233], [1.766, 4.572, -14.232], [1.905, 1.017, -13.96], [7.089, 4.896, -13.783], [0.337, 10.194, -13.567], [4.056, 4.767, -13.56], [0.412, 2.73, -13.439], [6.479, 0.961, -13.497], [4.019, 8.263, -13.327], [4.173, 0.755, -13.29], [5.622, 6.516, -13.165], [3.971, 9.97, -11.814], [7.505, 4.048, -11.744], [2.059, 8.45, -11.644], [5.629, 2.586, -11.603], [1.91, 2.626, -11.594], [0.034, 9.623, -11.496], [3.772, 4.019, -11.529], [5.788, 8.414, -11.487], [1.972, 6.88, -9.818], [0.031, 5.492, -9.815], [5.798, 6.847, -9.7], [1.902, 1.342, -9.629], [3.866, 5.466, -9.691], [5.779, 1.359, -9.592], [3.858, 10.95, -9.634], [7.702, 10.96, -9.593], [1.922, 8.168, -7.792], [5.805, 8.174, -7.728], [1.932, 2.761, -7.738], [5.807, 2.776, -7.724], [0.01, 4.151, -7.817], [3.859, 9.531, -7.748], [3.865, 4.126, -7.732], [-0.005, 9.54, -7.711], [0.003, -0.004, -5.802], [5.8, 6.824, -5.79], [0.002, 5.463, -5.828], [5.809, 1.371, -5.805], [3.87, -0.004, -5.819], [1.928, 6.838, -5.817], [3.859, 5.474, -5.799], [1.934, 1.37, -5.81], [1.935, 2.736, -3.869], [0.0, 9.576, -3.869], [1.935, 8.208, -3.869], [0.0, 4.104, -3.869], [5.804, 2.736, -3.869], [3.869, 9.576, -3.869], [5.804, 8.208, -3.869], [3.869, 4.104, -3.869], [3.869, 5.472, -1.935], [1.935, 1.368, -1.935], [3.869, 10.944, -1.935], [1.935, 6.84, -1.935], [0.0, 5.472, -1.935], [5.804, 1.368, -1.935], [0.0, 10.944, -1.935], [5.804, 6.84, -1.935], [5.804, 8.208, 0.0], [3.869, 4.104, 0.0], [5.804, 2.736, 0.0], [3.869, 9.576, 0.0], [1.935, 8.208, 0.0], [0.0, 4.104, 0.0], [1.935, 2.736, 0.0], [0.0, 9.576, 0.0], [0.0, 0.0, 1.935], [5.804, 6.84, 1.935], [0.0, 5.472, 1.935], [5.804, 1.368, 1.935], [3.869, 0.0, 1.935], [1.935, 6.84, 1.935], [3.869, 5.472, 1.935], [1.935, 1.368, 1.935], [1.935, 2.736, 3.869], [0.0, 9.576, 3.869], [1.935, 8.208, 3.869], [0.0, 4.104, 3.869], [5.804, 2.736, 3.869], [3.869, 9.576, 3.869], [5.804, 8.208, 3.869], [3.869, 4.104, 3.869], [3.872, 5.466, 5.823], [1.933, 1.368, 5.813], [3.865, -0.007, 5.797], [1.932, 6.834, 5.806], [0.004, 5.464, 5.801], [5.796, 1.365, 5.808], [-0.004, -0.007, 5.827], [5.813, 6.831, 5.804], [3.872, 9.525, 7.689], [7.73, 4.099, 7.73], [7.733, 9.574, 7.79], [3.873, 4.124, 7.796], [1.936, 2.758, 7.741], [5.812, 8.176, 7.754], [5.802, 2.735, 7.748], [1.918, 8.187, 7.759], [3.934, 10.93, 9.566], [7.744, 10.964, 9.723], [7.695, 5.425, 9.69], [2.002, 1.328, 9.642], [3.845, 5.51, 9.742], [5.802, 1.391, 9.696], [1.867, 6.815, 9.695], [5.808, 6.871, 9.742], [3.82, 9.531, 11.431], [0.028, 3.934, 11.5], [1.894, 8.21, 11.601], [1.977, 2.627, 11.639], [5.854, 8.315, 11.672], [5.758, 2.743, 11.661], [3.862, 4.296, 11.807], [1.953, 11.043, 11.686], [0.003, 9.876, 11.896], [6.156, 6.276, 13.226], [0.056, 8.093, 13.301], [0.056, 0.647, 13.332], [3.841, 2.711, 13.383], [5.465, 0.869, 13.463], [3.863, 5.862, 13.437], [7.776, 4.638, 13.556], [3.843, 10.089, 13.524], [2.356, 0.886, 13.964], [2.572, 7.965, 14.055], [2.282, 4.398, 14.248], [0.198, 2.639, 14.841], [0.271, 9.835, 14.917], [0.361, 6.422, 15.022], [5.004, 2.666, 15.55], [6.587, 0.758, 15.655], [6.54, 8.126, 15.712], [4.965, 9.901, 15.586], [6.546, 4.481, 15.729], [4.99, 6.301, 15.606], [2.58, 9.91, 15.651], [2.654, 2.561, 15.711], [2.675, 6.285, 15.754], [4.422, 0.812, 17.138], [4.407, 4.487, 17.165], [4.397, 8.092, 17.174], [2.082, 0.784, 17.214], [2.065, 4.427, 17.243], [2.074, 8.127, 17.268], [0.497, 2.604, 17.198], [0.513, 6.293, 17.304], [0.486, 9.937, 17.224], [6.744, 0.803, 17.97], [6.768, 4.456, 17.998], [6.751, 8.107, 18.005], [4.598, 2.629, 18.693], [4.604, 6.283, 18.747], [4.6, 9.937, 18.71], [3.119, 0.805, 19.488], [3.126, 4.434, 19.486], [3.146, 8.117, 19.526], [1.539, 2.614, 19.445], [1.569, 6.291, 19.494], [1.548, 9.925, 19.461], [6.944, 2.624, 19.528], [6.957, 6.286, 19.566], [6.953, 9.933, 19.546], [0.909, 0.792, 20.987], [0.916, 4.449, 20.976], [0.932, 8.116, 21.024], [6.3, 0.799, 21.062], [6.318, 4.453, 21.073], [6.337, 8.111, 21.104], [4.725, 2.63, 21.026], [4.755, 6.295, 21.071], [4.735, 9.909, 21.052], [3.257, 0.79, 21.815], [3.269, 4.458, 21.829], [3.27, 8.107, 21.862], [1.112, 2.635, 22.526], [1.124, 6.278, 22.554], [1.111, 9.933, 22.572], [7.359, 0.832, 23.256], [7.375, 4.463, 23.314], [7.381, 8.1, 23.366], [5.775, 2.67, 23.276], [5.804, 6.284, 23.302], [5.788, 9.911, 23.309], [3.448, 2.607, 23.376], [3.455, 6.271, 23.398], [3.446, 9.945, 23.427]]}}, {"contact_face": "(001)", "contact_strains_percent": [1.9, -5.4], "area_angstrom2": 105.9, "formula": "Al65Ge60Ni75P65", "electron_barrier_eV": 0.86, "hole_barrier_eV": 1.4, "interface_energy_J_per_m2": 1.2, "k_mesh": [4, 2, 1], "largest_force_eV_per_angstrom": 0.107, "relaxation_settled": true, "thickest_mixed_layer_angstrom": 0.6, "contact_atoms": 135, "contact_atoms_over_3.6_angstrom_from_the_semiconductors": 86, "structure_from_the_learned_potential": {"lattice_angstrom": [[3.869, 5.472, 0.0], [-11.608, 10.944, 0.0], [-2.12, 5.58, 41.306]], "species": ["Ni", "Ni", "Ni", "Ni", "Ni", "Ni", "Ge", "Ge", "Ge", "Ge", "Ge", "Ge", "Ge", "Ge", "Ge", "Ge", "Ge", "Ge", "Ni", "Ni", "Ni", "Ni", "Ni", "Ni", "Ni", "Ni", "Ni", "Ni", "Ni", "Ni", "Al", "Al", "Al", "P", "P", "P", "Al", "Ni", "P", "Al", "P", "P", "P", "Al", "P", "P", "Al", "Al", "Al", "P", "Al", "Al", "Al", "Al", "P", "Al", "Al", "P", "P", "P", "P", "Al", "P", "Al", "P", "Al", "P", "Al", "P", "Al", "P", "Al", "P", "Al", "P", "Al", "P", "Al", "P", "Al", "P", "Al", "P", "Al", "P", "Al", "P", "Al", "P", "Al", "P", "Al", "P", "Al", "P", "Al", "P", "Al", "P", "Al", "P", "Al", "P", "Al", "P", "Al", "P", "Al", "P", "Al", "P", "Al", "P", "Al", "P", "Al", "P", "Al", "P", "Al", "P", "Al", "P", "Al", "P", "Al", "P", "Al", "P", "Al", "P", "P", "P", "P", "P", "Al", "Al", "P", "Al", "Al", "Al", "Al", "P", "P", "Al", "Al", "Al", "P", "Al", "P", "P", "P", "Al", "P", "Al", "Ni", "Ni", "P", "P", "P", "Al", "Al", "Al", "Ni", "Ni", "Ni", "Ni", "Ni", "Ni", "Ni", "Ni", "Ni", "Ni", "Ni", "Ni", "Ge", "Ge", "Ge", "Ge", "Ge", "Ge", "Ge", "Ge", "Ge", "Ge", "Ge", "Ge", "Ni", "Ni", "Ni", "Ni", "Ni", "Ni", "Ni", "Ni", "Ni", "Ni", "Ni", "Ni", "Ge", "Ge", "Ge", "Ge", "Ge", "Ge", "Ge", "Ge", "Ge", "Ge", "Ge", "Ge", "Ni", "Ni", "Ni", "Ni", "Ni", "Ni", "Ni", "Ni", "Ni", "Ni", "Ni", "Ni", "Ge", "Ge", "Ge", "Ge", "Ge", "Ge", "Ge", "Ge", "Ge", "Ge", "Ge", "Ge", "Ni", "Ni", "Ni", "Ni", "Ni", "Ni", "Ni", "Ni", "Ni", "Ni", "Ni", "Ni", "Ge", "Ge", "Ge", "Ge", "Ge", "Ge", "Ge", "Ge", "Ge", "Ge", "Ge", "Ge", "Ni", "Ni", "Ni", "Ni", "Ni", "Ni"], "cartesian_positions_angstrom": [[-5.81, 11.714, -15.956], [-3.154, 6.36, -15.93], [-0.394, 1.102, -15.91], [-7.453, 9.193, -15.902], [-1.026, 9.118, -15.787], [1.341, 3.512, -15.799], [-8.055, 11.315, -15.197], [-5.357, 5.758, -15.026], [1.346, 5.702, -15.003], [-0.988, 3.196, -15.051], [-3.285, 8.511, -15.086], [-5.773, 13.917, -15.014], [-6.054, 8.223, -14.248], [-8.642, 13.733, -14.157], [-1.843, 5.803, -14.137], [-4.667, 11.336, -14.017], [-11.148, 11.274, -13.898], [0.248, 8.226, -13.857], [-3.926, 6.637, -13.308], [-6.761, 10.375, -13.38], [0.565, 2.556, -13.266], [-1.435, 9.697, -13.14], [-8.19, 8.071, -13.072], [2.235, 4.763, -12.979], [-4.164, 9.129, -13.042], [-8.941, 11.706, -13.003], [0.094, 6.088, -12.963], [-2.666, 11.763, -12.916], [-6.424, 14.848, -12.912], [-1.642, 3.86, -12.851], [-6.731, 12.651, -12.13], [2.275, 7.041, -12.103], [-2.095, 7.622, -12.047], [-3.498, 4.865, -12.064], [-8.367, 9.908, -11.859], [0.252, 4.233, -11.775], [-6.071, 8.513, -11.648], [-4.96, 10.963, -11.623], [-2.904, 10.006, -11.519], [-9.59, 13.396, -11.378], [-7.921, 15.019, -11.343], [-5.934, 12.114, -9.852], [-1.818, 6.885, -9.775], [-3.822, 5.634, -9.8], [1.964, 6.868, -9.71], [-5.74, 7.116, -9.692], [0.078, 5.45, -9.696], [-7.902, 10.798, -9.632], [-3.708, 11.089, -9.554], [-9.765, 12.219, -9.403], [-7.815, 16.376, -9.458], [-5.83, 13.543, -7.826], [-1.878, 8.255, -7.818], [-1.942, 2.799, -7.799], [-3.859, 4.203, -7.857], [-5.742, 8.3, -7.686], [-9.717, 13.677, -7.598], [0.001, 4.131, -7.73], [-3.796, 9.64, -7.712], [-7.79, 9.464, -7.715], [-7.74, 14.936, -7.632], [-7.769, 10.907, -5.808], [-5.819, 12.26, -5.832], [-3.84, 5.484, -5.829], [-1.92, 6.884, -5.853], [-3.835, 10.972, -5.768], [-5.766, 6.862, -5.804], [-11.627, 10.935, -5.775], [-9.693, 12.271, -5.736], [-0.004, 5.5, -5.796], [1.93, 6.869, -5.852], [-5.804, 13.68, -3.869], [-7.738, 9.576, -3.869], [-1.935, 8.208, -3.869], [-3.869, 4.104, -3.869], [-5.804, 8.208, -3.869], [-3.869, 9.576, -3.869], [-9.673, 13.68, -3.869], [-7.738, 15.048, -3.869], [-1.935, 2.736, -3.869], [0.0, 4.104, -3.869], [-7.738, 10.944, -1.935], [-5.804, 12.312, -1.935], [-3.869, 5.472, -1.935], [-1.935, 6.84, -1.935], [-3.869, 10.944, -1.935], [-5.804, 6.84, -1.935], [-11.608, 10.944, -1.935], [-9.673, 12.312, -1.935], [0.0, 5.472, -1.935], [1.935, 6.84, -1.935], [-5.804, 13.68, 0.0], [-7.738, 9.576, 0.0], [-1.935, 8.208, 0.0], [-3.869, 4.104, 0.0], [-5.804, 8.208, 0.0], [-3.869, 9.576, 0.0], [-9.673, 13.68, 0.0], [-7.738, 15.048, 0.0], [-1.935, 2.736, 0.0], [0.0, 4.104, 0.0], [-7.738, 10.944, 1.935], [-5.804, 12.312, 1.935], [-3.869, 5.472, 1.935], [-1.935, 6.84, 1.935], [-3.869, 10.944, 1.935], [-5.804, 6.84, 1.935], [-11.608, 10.944, 1.935], [-9.673, 12.312, 1.935], [0.0, 5.472, 1.935], [1.935, 6.84, 1.935], [-5.804, 13.68, 3.869], [-7.738, 9.576, 3.869], [-1.935, 8.208, 3.869], [-3.869, 4.104, 3.869], [-5.804, 8.208, 3.869], [-3.869, 9.576, 3.869], [-9.673, 13.68, 3.869], [-7.738, 15.048, 3.869], [-1.935, 2.736, 3.869], [0.0, 4.104, 3.869], [-7.751, 10.924, 5.786], [-5.807, 12.248, 5.726], [-3.857, 5.487, 5.837], [-1.921, 6.882, 5.85], [-3.877, 10.888, 5.827], [-5.817, 6.799, 5.839], [-11.621, 10.962, 5.785], [-9.688, 12.318, 5.826], [-0.001, 5.517, 5.776], [1.936, 6.882, 5.807], [-7.72, 9.451, 7.638], [-7.744, 14.975, 7.653], [-3.912, 9.467, 7.749], [-0.009, 4.22, 7.757], [-1.94, 2.873, 7.676], [-5.811, 13.638, 7.594], [-3.855, 4.22, 7.877], [-1.896, 8.267, 7.808], [-9.723, 13.703, 7.766], [-5.82, 8.05, 7.869], [-7.755, 10.864, 9.479], [-5.834, 12.202, 9.415], [2.07, 6.828, 9.474], [-7.678, 16.308, 9.556], [-0.038, 5.675, 9.669], [-3.935, 10.789, 9.69], [-9.639, 12.232, 9.614], [-3.754, 5.518, 9.943], [-1.97, 7.142, 9.897], [-5.874, 6.719, 9.951], [0.774, 3.949, 11.222], [-0.92, 2.42, 11.349], [-7.984, 9.632, 11.455], [-5.687, 13.333, 11.418], [1.385, 6.012, 11.647], [-2.557, 8.462, 11.67], [-7.688, 15.417, 11.806], [-4.512, 9.909, 11.849], [-2.882, 4.464, 11.994], [-9.646, 12.669, 11.992], [-6.912, 7.45, 12.1], [-0.648, 7.206, 12.189], [-0.705, 4.814, 12.74], [-9.604, 10.37, 12.855], [-4.643, 7.892, 12.866], [-7.441, 13.548, 12.917], [-2.771, 10.576, 12.955], [-6.388, 9.652, 12.992], [-2.349, 2.587, 13.086], [2.052, 3.944, 13.083], [-0.235, 0.772, 13.142], [-5.07, 11.828, 13.245], [-2.712, 6.238, 13.322], [-0.563, 9.327, 13.467], [-7.598, 11.43, 13.911], [-2.719, 8.5, 14.094], [-0.209, 2.999, 14.15], [1.393, 5.952, 14.137], [-4.903, 6.022, 14.19], [-5.558, 13.955, 14.255], [-10.344, 11.081, 14.985], [-5.888, 8.434, 14.945], [-1.281, 5.589, 15.03], [-8.455, 13.868, 15.066], [-3.713, 11.072, 15.056], [0.721, 8.389, 15.262], [-6.066, 10.653, 15.656], [2.896, 5.122, 15.814], [-3.554, 5.1, 15.89], [-1.531, 7.818, 15.932], [-4.231, 13.161, 15.904], [0.958, 2.25, 15.964], [-5.716, 6.59, 16.434], [-3.878, 9.095, 16.296], [-8.45, 11.876, 16.357], [-1.203, 3.769, 16.505], [-6.434, 14.675, 16.462], [0.556, 6.34, 16.422], [-3.428, 7.004, 17.222], [-1.595, 9.801, 17.165], [-6.16, 12.44, 17.148], [1.085, 4.218, 17.22], [-7.95, 9.722, 17.086], [-0.98, 1.528, 17.199], [-2.684, 4.578, 18.118], [-0.718, 7.294, 18.149], [-5.21, 10.012, 17.969], [-9.732, 12.73, 18.143], [-7.206, 7.307, 18.114], [-7.844, 15.52, 18.097], [-0.367, 5.086, 18.849], [-2.285, 2.404, 18.889], [-2.929, 10.611, 18.865], [-7.428, 13.331, 18.85], [-4.882, 7.838, 18.835], [-9.372, 10.529, 18.8], [-2.62, 6.486, 19.48], [-0.682, 9.227, 19.457], [-5.245, 11.868, 19.399], [1.918, 3.724, 19.469], [-7.055, 9.263, 19.39], [-0.043, 1.002, 19.468], [-4.934, 5.937, 20.217], [-2.993, 8.68, 20.18], [-7.537, 11.397, 20.189], [-0.424, 3.2, 20.226], [-5.502, 14.095, 20.143], [1.503, 5.922, 20.167], [-1.241, 5.62, 21.126], [0.705, 8.389, 21.137], [-3.834, 11.131, 21.103], [-8.288, 13.811, 21.114], [-5.721, 8.344, 21.089], [-10.234, 11.076, 21.081], [-3.558, 5.1, 21.9], [-1.604, 7.827, 21.862], [-6.129, 10.505, 21.833], [0.978, 2.33, 21.845], [-8.014, 7.856, 21.873], [2.913, 5.058, 21.812], [-5.819, 6.435, 22.472], [-3.835, 9.21, 22.408], [-8.4, 11.9, 22.45], [-1.304, 3.731, 22.501], [-6.378, 14.623, 22.391], [0.648, 6.429, 22.394], [-3.526, 7.046, 23.215], [-1.56, 9.718, 23.258], [-6.061, 12.422, 23.157], [1.028, 4.256, 23.2], [-7.969, 9.752, 23.265], [-0.938, 1.508, 23.151], [-2.741, 4.643, 24.193], [-0.579, 7.228, 24.153], [-5.132, 9.958, 24.168], [-9.854, 12.77, 24.126], [-7.214, 7.347, 24.131], [-7.712, 15.414, 24.064], [-0.443, 4.964, 24.875], [-2.134, 2.532, 24.902], [-2.805, 10.738, 24.952], [-7.569, 13.166, 24.778], [-4.947, 7.72, 24.975], [-9.363, 10.633, 24.923]]}, "structure_relaxed_in_r2scan": {"lattice_angstrom": [[3.869, 5.472, 0.0], [-11.608, 10.944, 0.0], [-2.141, 5.601, 41.314]], "species": ["Ni", "Ni", "Ni", "Ni", "Ni", "Ni", "Ge", "Ge", "Ge", "Ge", "Ge", "Ge", "Ge", "Ge", "Ge", "Ge", "Ge", "Ge", "Ni", "Ni", "Ni", "Ni", "Ni", "Ni", "Ni", "Ni", "Ni", "Ni", "Ni", "Ni", "Al", "Al", "Al", "P", "P", "P", "Al", "Ni", "P", "Al", "P", "P", "P", "Al", "P", "P", "Al", "Al", "Al", "P", "Al", "Al", "Al", "Al", "P", "Al", "Al", "P", "P", "P", "P", "Al", "P", "Al", "P", "Al", "P", "Al", "P", "Al", "P", "Al", "P", "Al", "P", "Al", "P", "Al", "P", "Al", "P", "Al", "P", "Al", "P", "Al", "P", "Al", "P", "Al", "P", "Al", "P", "Al", "P", "Al", "P", "Al", "P", "Al", "P", "Al", "P", "Al", "P", "Al", "P", "Al", "P", "Al", "P", "Al", "P", "Al", "P", "Al", "P", "Al", "P", "Al", "P", "Al", "P", "Al", "P", "Al", "P", "Al", "P", "Al", "P", "P", "P", "P", "P", "Al", "Al", "P", "Al", "Al", "Al", "Al", "P", "P", "Al", "Al", "Al", "P", "Al", "P", "P", "P", "Al", "P", "Al", "Ni", "Ni", "P", "P", "P", "Al", "Al", "Al", "Ni", "Ni", "Ni", "Ni", "Ni", "Ni", "Ni", "Ni", "Ni", "Ni", "Ni", "Ni", "Ge", "Ge", "Ge", "Ge", "Ge", "Ge", "Ge", "Ge", "Ge", "Ge", "Ge", "Ge", "Ni", "Ni", "Ni", "Ni", "Ni", "Ni", "Ni", "Ni", "Ni", "Ni", "Ni", "Ni", "Ge", "Ge", "Ge", "Ge", "Ge", "Ge", "Ge", "Ge", "Ge", "Ge", "Ge", "Ge", "Ni", "Ni", "Ni", "Ni", "Ni", "Ni", "Ni", "Ni", "Ni", "Ni", "Ni", "Ni", "Ge", "Ge", "Ge", "Ge", "Ge", "Ge", "Ge", "Ge", "Ge", "Ge", "Ge", "Ge", "Ni", "Ni", "Ni", "Ni", "Ni", "Ni", "Ni", "Ni", "Ni", "Ni", "Ni", "Ni", "Ge", "Ge", "Ge", "Ge", "Ge", "Ge", "Ge", "Ge", "Ge", "Ge", "Ge", "Ge", "Ni", "Ni", "Ni", "Ni", "Ni", "Ni"], "cartesian_positions_angstrom": [[-5.745, 11.714, -15.958], [-3.086, 6.427, -15.96], [-0.413, 1.06, -15.961], [-7.449, 9.171, -15.921], [-1.08, 9.02, -15.812], [1.352, 3.509, -15.833], [-8.051, 11.311, -15.221], [-5.283, 5.712, -15.075], [1.355, 5.7, -15.056], [-0.961, 3.169, -15.073], [-3.352, 8.537, -15.115], [-5.76, 13.932, -15.039], [-6.046, 8.208, -14.271], [-8.609, 13.756, -14.183], [-1.843, 5.82, -14.158], [-4.737, 11.416, -13.92], [-11.165, 11.341, -13.906], [0.252, 8.213, -13.91], [-3.915, 6.578, -13.308], [-6.785, 10.357, -13.406], [0.63, 2.625, -13.267], [-1.438, 9.674, -13.176], [-8.166, 8.144, -13.079], [2.269, 4.765, -12.978], [-4.18, 9.129, -13.062], [-8.958, 11.73, -13.033], [0.133, 6.065, -13.027], [-2.66, 11.764, -12.954], [-6.469, 14.868, -12.954], [-1.643, 3.845, -12.904], [-6.733, 12.664, -12.114], [2.27, 7.081, -12.092], [-2.168, 7.643, -12.009], [-3.497, 4.815, -12.042], [-8.397, 9.955, -11.882], [0.201, 4.253, -11.759], [-6.055, 8.513, -11.642], [-5.021, 10.905, -11.576], [-2.902, 9.984, -11.537], [-9.592, 13.384, -11.369], [-7.92, 15.003, -11.334], [-5.958, 12.109, -9.84], [-1.832, 6.878, -9.753], [-3.833, 5.62, -9.795], [1.962, 6.863, -9.7], [-5.743, 7.103, -9.692], [0.071, 5.466, -9.694], [-7.913, 10.796, -9.632], [-3.697, 11.074, -9.581], [-9.774, 12.216, -9.385], [-7.822, 16.371, -9.452], [-5.828, 13.527, -7.825], [-1.883, 8.254, -7.813], [-1.941, 2.798, -7.8], [-3.86, 4.198, -7.847], [-5.746, 8.301, -7.695], [-9.724, 13.685, -7.596], [-0.003, 4.14, -7.729], [-3.802, 9.646, -7.72], [-7.797, 9.462, -7.714], [-7.735, 14.93, -7.628], [-7.766, 10.904, -5.815], [-5.819, 12.262, -5.82], [-3.843, 5.482, -5.834], [-1.924, 6.885, -5.846], [-3.835, 10.972, -5.777], [-5.767, 6.866, -5.804], [-11.626, 10.935, -5.781], [-9.689, 12.272, -5.734], [-0.005, 5.504, -5.799], [1.933, 6.873, -5.848], [-5.804, 13.68, -3.869], [-7.738, 9.576, -3.869], [-1.935, 8.208, -3.869], [-3.869, 4.104, -3.869], [-5.804, 8.208, -3.869], [-3.869, 9.576, -3.869], [-9.673, 13.68, -3.869], [-7.738, 15.048, -3.869], [-1.935, 2.736, -3.869], [0.0, 4.104, -3.869], [-7.738, 10.944, -1.935], [-5.804, 12.312, -1.935], [-3.869, 5.472, -1.935], [-1.935, 6.84, -1.935], [-3.869, 10.944, -1.935], [-5.804, 6.84, -1.935], [-11.608, 10.944, -1.935], [-9.673, 12.312, -1.935], [0.0, 5.472, -1.935], [1.935, 6.84, -1.935], [-5.804, 13.68, 0.0], [-7.738, 9.576, 0.0], [-1.935, 8.208, 0.0], [-3.869, 4.104, 0.0], [-5.804, 8.208, 0.0], [-3.869, 9.576, 0.0], [-9.673, 13.68, 0.0], [-7.738, 15.048, 0.0], [-1.935, 2.736, 0.0], [0.0, 4.104, 0.0], [-7.738, 10.944, 1.935], [-5.804, 12.312, 1.935], [-3.869, 5.472, 1.935], [-1.935, 6.84, 1.935], [-3.869, 10.944, 1.935], [-5.804, 6.84, 1.935], [-11.608, 10.944, 1.935], [-9.673, 12.312, 1.935], [0.0, 5.472, 1.935], [1.935, 6.84, 1.935], [-5.804, 13.68, 3.869], [-7.738, 9.576, 3.869], [-1.935, 8.208, 3.869], [-3.869, 4.104, 3.869], [-5.804, 8.208, 3.869], [-3.869, 9.576, 3.869], [-9.673, 13.68, 3.869], [-7.738, 15.048, 3.869], [-1.935, 2.736, 3.869], [0.0, 4.104, 3.869], [-7.752, 10.926, 5.792], [-5.804, 12.248, 5.721], [-3.852, 5.478, 5.848], [-1.922, 6.882, 5.844], [-3.872, 10.893, 5.825], [-5.81, 6.802, 5.837], [-11.62, 10.962, 5.789], [-9.689, 12.324, 5.827], [-0.001, 5.513, 5.791], [1.937, 6.884, 5.814], [-7.717, 9.454, 7.643], [-7.741, 14.968, 7.646], [-3.908, 9.472, 7.736], [-0.013, 4.228, 7.784], [-1.938, 2.861, 7.704], [-5.807, 13.634, 7.593], [-3.853, 4.218, 7.886], [-1.892, 8.266, 7.803], [-9.726, 13.704, 7.772], [-5.815, 8.054, 7.868], [-7.755, 10.862, 9.495], [-5.825, 12.19, 9.41], [2.094, 6.796, 9.493], [-7.646, 16.279, 9.563], [-0.062, 5.696, 9.686], [-3.929, 10.789, 9.672], [-9.637, 12.234, 9.614], [-3.759, 5.527, 9.956], [-1.991, 7.151, 9.888], [-5.879, 6.713, 9.933], [0.801, 3.953, 11.253], [-0.893, 2.41, 11.36], [-8.003, 9.654, 11.496], [-5.731, 13.364, 11.391], [1.33, 6.039, 11.622], [-2.575, 8.454, 11.699], [-7.637, 15.355, 11.803], [-4.484, 9.875, 11.811], [-2.878, 4.494, 12.026], [-9.636, 12.676, 11.999], [-6.934, 7.457, 12.084], [-0.664, 7.221, 12.216], [-0.688, 4.815, 12.766], [-9.594, 10.42, 12.905], [-4.657, 7.851, 12.863], [-7.427, 13.492, 12.944], [-2.803, 10.601, 12.965], [-6.339, 9.642, 12.984], [-2.328, 2.595, 13.091], [2.112, 3.961, 13.08], [-0.269, 0.728, 13.091], [-5.102, 11.832, 13.235], [-2.692, 6.219, 13.414], [-0.548, 9.332, 13.518], [-7.594, 11.389, 13.909], [-2.72, 8.505, 14.08], [-0.188, 2.976, 14.158], [1.379, 5.948, 14.13], [-4.922, 6.024, 14.221], [-5.542, 13.994, 14.264], [-10.411, 11.148, 15.009], [-5.898, 8.424, 14.957], [-1.221, 5.556, 15.084], [-8.367, 13.84, 15.091], [-3.74, 11.07, 15.071], [0.737, 8.393, 15.274], [-6.097, 10.638, 15.668], [2.843, 5.053, 15.82], [-3.543, 5.113, 15.896], [-1.559, 7.804, 15.912], [-4.232, 13.169, 15.91], [1.039, 2.357, 15.973], [-5.741, 6.58, 16.464], [-3.909, 9.119, 16.349], [-8.497, 11.864, 16.406], [-1.24, 3.738, 16.569], [-6.392, 14.738, 16.49], [0.594, 6.412, 16.49], [-3.419, 7.001, 17.22], [-1.564, 9.782, 17.15], [-6.163, 12.461, 17.123], [1.068, 4.261, 17.247], [-7.93, 9.72, 17.088], [-0.906, 1.505, 17.163], [-2.711, 4.581, 18.148], [-0.746, 7.301, 18.164], [-5.25, 10.024, 18.012], [-9.754, 12.75, 18.172], [-7.228, 7.298, 18.133], [-7.858, 15.514, 18.114], [-0.375, 5.094, 18.854], [-2.266, 2.386, 18.834], [-2.927, 10.591, 18.825], [-7.433, 13.314, 18.83], [-4.892, 7.834, 18.81], [-9.366, 10.541, 18.782], [-2.616, 6.485, 19.51], [-0.686, 9.207, 19.491], [-5.232, 11.882, 19.43], [1.92, 3.73, 19.503], [-7.078, 9.228, 19.428], [-0.028, 0.991, 19.48], [-4.948, 5.937, 20.182], [-3.026, 8.686, 20.162], [-7.552, 11.398, 20.164], [-0.44, 3.193, 20.197], [-5.543, 14.112, 20.127], [1.492, 5.944, 20.142], [-1.218, 5.619, 21.144], [0.725, 8.371, 21.131], [-3.821, 11.114, 21.109], [-8.279, 13.818, 21.12], [-5.713, 8.357, 21.108], [-10.214, 11.081, 21.092], [-3.557, 5.097, 21.844], [-1.619, 7.837, 21.811], [-6.13, 10.545, 21.797], [0.977, 2.342, 21.813], [-8.042, 7.848, 21.828], [2.905, 5.084, 21.765], [-5.818, 6.435, 22.446], [-3.874, 9.22, 22.445], [-8.392, 11.916, 22.452], [-1.306, 3.713, 22.486], [-6.407, 14.64, 22.394], [0.659, 6.444, 22.414], [-3.506, 7.035, 23.145], [-1.53, 9.711, 23.201], [-6.05, 12.443, 23.136], [1.069, 4.255, 23.159], [-7.951, 9.743, 23.203], [-0.896, 1.502, 23.143], [-2.748, 4.631, 24.172], [-0.605, 7.233, 24.146], [-5.202, 9.996, 24.2], [-9.85, 12.774, 24.129], [-7.203, 7.322, 24.09], [-7.732, 15.435, 24.069], [-0.421, 4.958, 24.783], [-2.125, 2.524, 24.865], [-2.846, 10.664, 24.86], [-7.553, 13.176, 24.76], [-4.906, 7.737, 24.891], [-9.312, 10.623, 24.845]]}}, {"contact_face": "(010)", "contact_strains_percent": [3.1, 0.0], "area_angstrom2": 63.5, "formula": "Al45Ge31Ni32P45", "electron_barrier_eV": 0.82, "hole_barrier_eV": 1.44, "interface_energy_J_per_m2": 1.5, "rough_electron_barriers_at_the_semiconductors_upper_and_lower_faces_from_the_field_in_its_middle_eV": [0.73, 0.92], "k_mesh": [6, 2, 1], "largest_force_eV_per_angstrom": 0.06, "relaxation_settled": true, "thickest_mixed_layer_angstrom": 0.0, "contact_atoms": 63, "contact_atoms_over_3.6_angstrom_from_the_semiconductors": 44, "structure_from_the_learned_potential": {"lattice_angstrom": [[0.0, 5.472, 0.0], [-11.608, 0.0, 0.0], [5.372, 0.561, 42.635]], "species": ["Ni", "Ni", "Ge", "Ni", "Ge", "Ge", "Ge", "Ni", "Ni", "Ni", "Ni", "Ge", "Ge", "Ge", "Ni", "P", "P", "Al", "Al", "P", "Al", "Al", "P", "Al", "P", "Al", "P", "P", "P", "Al", "P", "Al", "Al", "Al", "Al", "Al", "P", "P", "P", "Al", "P", "Al", "P", "Al", "P", "Al", "P", "Al", "P", "Al", "P", "Al", "P", "Al", "P", "Al", "P", "Al", "P", "Al", "P", "Al", "P", "Al", "P", "Al", "P", "Al", "P", "Al", "P", "Al", "P", "Al", "P", "Al", "P", "Al", "P", "Al", "P", "P", "P", "P", "Al", "Al", "Al", "Al", "Al", "P", "Al", "P", "P", "P", "P", "Al", "Al", "P", "Al", "P", "Al", "Al", "P", "Al", "P", "Ge", "Ge", "Ni", "Ni", "Ni", "Ge", "Ge", "Ni", "Ge", "Ge", "Ni", "Ge", "Ni", "Ni", "Ni", "Ge", "Ni", "Ni", "Ni", "Ni", "Ge", "Ge", "Ge", "Ge", "Ge", "Ge", "Ge", "Ge", "Ni", "Ni", "Ni", "Ni", "Ni", "Ni", "Ni", "Ni", "Ge", "Ge", "Ge", "Ge", "Ge", "Ge", "Ge", "Ge", "Ni", "Ni", "Ni", "Ni"], "cartesian_positions_angstrom": [[-7.964, 5.422, -17.322], [-7.272, 2.799, -17.277], [-5.843, 1.018, -17.136], [-1.392, 2.696, -17.075], [-11.426, 0.938, -17.058], [-9.498, 3.732, -17.044], [-3.713, 3.773, -17.014], [-2.083, 5.437, -17.042], [-4.494, 5.436, -15.555], [-5.106, 2.631, -15.523], [-10.702, 2.531, -15.516], [-2.846, 1.658, -15.504], [-6.734, 4.31, -15.559], [-0.638, 4.261, -15.482], [-10.073, 5.399, -15.408], [-9.73, 1.496, -13.789], [-5.745, 1.428, -13.727], [-7.758, 5.575, -13.67], [-0.022, 5.541, -13.412], [-1.955, 1.402, -13.329], [-3.866, 5.499, -13.267], [-9.656, 2.729, -11.708], [-7.736, 4.132, -11.734], [-5.808, 2.711, -11.694], [-11.565, 4.115, -11.553], [-1.912, 2.815, -11.489], [-3.892, 4.058, -11.476], [-9.64, 1.382, -9.735], [-5.829, 1.373, -9.718], [-7.736, 5.442, -9.727], [-1.916, 1.363, -9.629], [-11.57, 5.49, -9.632], [-3.884, 5.503, -9.606], [-9.655, 2.733, -7.765], [-5.814, 2.733, -7.76], [-1.926, 2.747, -7.707], [-7.736, 4.112, -7.765], [-11.589, 4.103, -7.723], [-3.873, 4.101, -7.712], [0.011, 0.005, -5.794], [-1.93, 1.363, -5.794], [-7.736, -0.003, -5.811], [-9.664, 1.373, -5.821], [-3.874, 0.007, -5.789], [-5.808, 1.373, -5.818], [-9.673, 2.736, -3.869], [0.0, 4.104, -3.869], [-5.804, 2.736, -3.869], [-7.738, 4.104, -3.869], [-1.935, 2.736, -3.869], [-3.869, 4.104, -3.869], [-7.738, 0.0, -1.935], [-9.673, 1.368, -1.935], [-3.869, 0.0, -1.935], [-5.804, 1.368, -1.935], [0.0, 0.0, -1.935], [-1.935, 1.368, -1.935], [-5.804, 2.736, 0.0], [-7.738, 4.104, 0.0], [-1.935, 2.736, 0.0], [-3.869, 4.104, 0.0], [-9.673, 2.736, 0.0], [-11.608, 4.104, 0.0], [-3.869, 0.0, 1.935], [-5.804, 1.368, 1.935], [0.0, 0.0, 1.935], [-1.935, 1.368, 1.935], [-7.738, 0.0, 1.935], [-9.673, 1.368, 1.935], [-1.935, 2.736, 3.869], [-3.869, 4.104, 3.869], [-9.673, 2.736, 3.869], [-11.608, 4.104, 3.869], [-5.804, 2.736, 3.869], [-7.738, 4.104, 3.869], [0.005, -0.01, 5.813], [-1.928, 1.36, 5.801], [-7.755, -0.004, 5.8], [-9.679, 1.372, 5.831], [-3.87, 0.005, 5.786], [-5.815, 1.356, 5.792], [-3.873, 4.085, 7.699], [-7.757, 4.102, 7.742], [-11.607, 4.097, 7.769], [-5.818, 2.74, 7.698], [-1.93, 2.726, 7.726], [-9.686, 2.721, 7.787], [-3.882, 5.456, 9.609], [-7.755, 5.507, 9.644], [-5.805, 1.375, 9.63], [-11.61, 5.436, 9.724], [-1.936, 1.314, 9.642], [-9.704, 1.369, 9.774], [-3.831, 4.071, 11.526], [-7.789, 4.119, 11.551], [-5.831, 2.79, 11.519], [-1.929, 2.679, 11.539], [-0.038, 4.073, 11.69], [-9.68, 2.73, 11.741], [-5.788, 1.254, 13.29], [-3.831, 5.513, 13.371], [-7.592, 5.205, 13.616], [-1.858, 1.569, 13.64], [-0.627, 4.85, 13.889], [-9.29, 1.993, 14.013], [-11.35, 1.805, 15.304], [-10.22, 4.525, 15.366], [-1.759, 3.123, 15.32], [-8.085, 3.382, 15.347], [-2.49, 0.359, 15.404], [-4.085, 4.156, 15.463], [-6.262, 1.76, 15.51], [-8.446, 0.614, 15.603], [-3.131, 2.1, 17.009], [-7.055, 4.89, 17.033], [-4.792, 0.456, 17.066], [-1.269, 4.872, 17.119], [-5.429, 3.22, 17.13], [-11.265, 3.226, 17.212], [-10.618, 0.502, 17.221], [-9.049, 2.254, 17.26], [-1.902, 3.248, 18.796], [-7.649, 3.287, 18.846], [-2.573, 0.532, 18.834], [-8.335, 0.532, 18.784], [-9.939, 4.311, 18.853], [-4.143, 4.294, 18.795], [-0.328, 1.553, 18.86], [-6.072, 1.541, 18.793], [-3.206, 2.198, 20.491], [-8.982, 2.186, 20.502], [-1.254, 4.92, 20.495], [-7.043, 4.95, 20.497], [-11.261, 3.225, 20.513], [-5.468, 3.22, 20.471], [-10.579, 0.488, 20.511], [-4.78, 0.479, 20.495], [-1.882, 3.257, 22.174], [-7.672, 3.27, 22.174], [-2.574, 0.528, 22.169], [-8.36, 0.535, 22.193], [-9.938, 4.299, 22.198], [-4.168, 4.274, 22.175], [-0.272, 1.567, 22.195], [-6.09, 1.563, 22.17], [-3.246, 2.209, 23.83], [-8.964, 2.197, 23.874], [-1.187, 4.936, 23.766], [-7.048, 4.932, 23.867], [-11.218, 3.216, 23.881], [-5.478, 3.207, 23.885], [-10.571, 0.501, 23.898], [-4.792, 0.464, 23.827]]}, "structure_relaxed_in_r2scan": {"lattice_angstrom": [[0.0, 5.472, 0.0], [-11.608, 0.0, 0.0], [5.302, 0.623, 42.58]], "species": ["Ni", "Ni", "Ge", "Ni", "Ge", "Ge", "Ge", "Ni", "Ni", "Ni", "Ni", "Ge", "Ge", "Ge", "Ni", "P", "P", "Al", "Al", "P", "Al", "Al", "P", "Al", "P", "Al", "P", "P", "P", "Al", "P", "Al", "Al", "Al", "Al", "Al", "P", "P", "P", "Al", "P", "Al", "P", "Al", "P", "Al", "P", "Al", "P", "Al", "P", "Al", "P", "Al", "P", "Al", "P", "Al", "P", "Al", "P", "Al", "P", "Al", "P", "Al", "P", "Al", "P", "Al", "P", "Al", "P", "Al", "P", "Al", "P", "Al", "P", "Al", "P", "P", "P", "P", "Al", "Al", "Al", "Al", "Al", "P", "Al", "P", "P", "P", "P", "Al", "Al", "P", "Al", "P", "Al", "Al", "P", "Al", "P", "Ge", "Ge", "Ni", "Ni", "Ni", "Ge", "Ge", "Ni", "Ge", "Ge", "Ni", "Ge", "Ni", "Ni", "Ni", "Ge", "Ni", "Ni", "Ni", "Ni", "Ge", "Ge", "Ge", "Ge", "Ge", "Ge", "Ge", "Ge", "Ni", "Ni", "Ni", "Ni", "Ni", "Ni", "Ni", "Ni", "Ge", "Ge", "Ge", "Ge", "Ge", "Ge", "Ge", "Ge", "Ni", "Ni", "Ni", "Ni"], "cartesian_positions_angstrom": [[-7.86, 5.376, -17.314], [-7.216, 2.764, -17.254], [-5.749, 1.003, -17.119], [-1.302, 2.599, -17.089], [-11.372, 0.834, -17.086], [-9.425, 3.742, -17.046], [-3.557, 3.613, -17.06], [-2.008, 5.371, -17.073], [-4.314, 5.314, -15.751], [-5.016, 2.57, -15.5], [-10.643, 2.489, -15.587], [-2.762, 1.577, -15.505], [-6.562, 4.319, -15.547], [-0.636, 4.168, -15.482], [-10.116, 5.342, -15.343], [-9.744, 1.478, -13.806], [-5.798, 1.537, -13.625], [-7.723, 5.602, -13.698], [-0.059, 5.532, -13.398], [-2.021, 1.322, -13.299], [-4.008, 5.479, -13.381], [-9.681, 2.743, -11.721], [-7.795, 4.189, -11.73], [-5.882, 2.772, -11.633], [-11.611, 4.098, -11.558], [-1.979, 2.818, -11.513], [-3.944, 4.092, -11.513], [-9.681, 1.403, -9.742], [-5.861, 1.39, -9.694], [-7.776, 5.471, -9.726], [-1.949, 1.378, -9.636], [-11.606, 5.5, -9.652], [-3.912, 5.519, -9.641], [-9.681, 2.745, -7.772], [-5.834, 2.745, -7.752], [-1.948, 2.757, -7.719], [-7.76, 4.123, -7.767], [-11.613, 4.118, -7.73], [-3.894, 4.115, -7.728], [-0.001, 0.01, -5.799], [-1.943, 1.371, -5.797], [-7.75, 0.002, -5.815], [-9.678, 1.381, -5.821], [-3.884, 0.008, -5.799], [-5.819, 1.376, -5.81], [-9.673, 2.736, -3.869], [0.0, 4.104, -3.869], [-5.804, 2.736, -3.869], [-7.738, 4.104, -3.869], [-1.935, 2.736, -3.869], [-3.869, 4.104, -3.869], [-7.738, 0.0, -1.935], [-9.673, 1.368, -1.935], [-3.869, 0.0, -1.935], [-5.804, 1.368, -1.935], [0.0, 0.0, -1.935], [-1.935, 1.368, -1.935], [-5.804, 2.736, 0.0], [-7.738, 4.104, 0.0], [-1.935, 2.736, 0.0], [-3.869, 4.104, 0.0], [-9.673, 2.736, 0.0], [-11.608, 4.104, 0.0], [-3.869, 0.0, 1.935], [-5.804, 1.368, 1.935], [0.0, 0.0, 1.935], [-1.935, 1.368, 1.935], [-7.738, 0.0, 1.935], [-9.673, 1.368, 1.935], [-1.935, 2.736, 3.869], [-3.869, 4.104, 3.869], [-9.673, 2.736, 3.869], [-11.608, 4.104, 3.869], [-5.804, 2.736, 3.869], [-7.738, 4.104, 3.869], [-0.0, -0.008, 5.82], [-1.934, 1.365, 5.804], [-7.759, -0.003, 5.805], [-9.684, 1.378, 5.832], [-3.874, 0.005, 5.796], [-5.819, 1.361, 5.797], [-3.881, 4.092, 7.715], [-7.765, 4.108, 7.747], [-11.617, 4.104, 7.775], [-5.825, 2.743, 7.716], [-1.939, 2.729, 7.739], [-9.696, 2.726, 7.796], [-3.897, 5.463, 9.636], [-7.765, 5.511, 9.659], [-5.818, 1.383, 9.649], [-11.624, 5.439, 9.742], [-1.952, 1.324, 9.653], [-9.716, 1.374, 9.773], [-3.853, 4.085, 11.557], [-7.8, 4.119, 11.558], [-5.845, 2.789, 11.557], [-1.945, 2.693, 11.555], [-0.048, 4.076, 11.698], [-9.685, 2.724, 11.749], [-5.836, 1.239, 13.327], [-3.854, 5.54, 13.401], [-7.661, 5.202, 13.63], [-1.872, 1.576, 13.638], [-0.637, 4.896, 13.883], [-9.271, 1.971, 14.025], [-11.32, 1.758, 15.31], [-10.25, 4.538, 15.392], [-1.721, 3.116, 15.329], [-8.095, 3.389, 15.343], [-2.475, 0.356, 15.396], [-4.033, 4.149, 15.529], [-6.266, 1.79, 15.546], [-8.424, 0.592, 15.666], [-3.088, 2.098, 17.014], [-7.004, 4.872, 17.024], [-4.76, 0.476, 17.077], [-1.237, 4.884, 17.106], [-5.385, 3.209, 17.183], [-11.27, 3.214, 17.214], [-10.593, 0.49, 17.282], [-9.049, 2.265, 17.256], [-1.879, 3.262, 18.811], [-7.625, 3.293, 18.838], [-2.552, 0.536, 18.833], [-8.32, 0.532, 18.752], [-9.92, 4.289, 18.853], [-4.097, 4.302, 18.807], [-0.332, 1.563, 18.857], [-6.063, 1.522, 18.802], [-3.186, 2.199, 20.484], [-8.986, 2.189, 20.462], [-1.229, 4.916, 20.486], [-7.022, 4.966, 20.457], [-11.25, 3.219, 20.539], [-5.46, 3.223, 20.438], [-10.567, 0.488, 20.466], [-4.76, 0.473, 20.524], [-1.864, 3.26, 22.175], [-7.661, 3.285, 22.103], [-2.566, 0.531, 22.148], [-8.352, 0.54, 22.135], [-9.919, 4.323, 22.167], [-4.139, 4.246, 22.159], [-0.268, 1.542, 22.179], [-6.099, 1.585, 22.138], [-3.253, 2.224, 23.814], [-8.954, 2.189, 23.805], [-1.16, 4.944, 23.74], [-7.037, 4.937, 23.805], [-11.214, 3.216, 23.805], [-5.471, 3.216, 23.881], [-10.552, 0.488, 23.902], [-4.766, 0.465, 23.735]]}}], "notes_on_the_results": {"notes": ["the search could add or remove atoms at the chemical potentials given, as if from a reservoir, and the interface energy includes what that gained; had the two crystals been their only source, with pure elements left over, the same cells would give 1.41 J/m², or less if those elements reacted in turn"]}, "run_times": ["structure search with the learned potential PET-MAD, 5 runs (101 to 265 atoms): 582 to 1,707 s each on 16 vCPUs (AMD EPYC, Intel Xeon).", "r²SCAN relaxation in our DFT code, 3 runs (101 to 199 atoms): 71 to 464 s each on 16 vCPUs (AMD EPYC, Intel Xeon).", "r²SCAN single point in our DFT code (101 atoms): 204 s on 16 vCPUs (AMD EPYC).", "r²SCAN single point in our DFT code, 2 runs (153 to 199 atoms): 140 to 257 s each on 16 vCPUs (AMD EPYC).", "r²SCAN relaxation in our DFT code (265 atoms): 531 s on 60 vCPUs (AMD EPYC).", "r²SCAN single point in our DFT code (265 atoms): 239 s on 60 vCPUs (AMD EPYC)."]}